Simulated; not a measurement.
{"material": "amorphous SiO₂/largely crystalline HfO₂ with an oxide layer of 50% Al and 50% Sn", "family": "dipole layers between amorphous silica and largely crystalline hafnia", "design": {"dopant": "Al", "codopant": "Sn", "share": 50}, "added_cations_1e14_per_cm2": {"Al": 3.63, "Sn": 3.63}, "method": "Learned potentials made this structure. NEP89 quenched the two films, and PET-MAD relaxed them, and then, with every mass set to 25 u, melted the middle of the stack at 5000 K, held it at 3200 K for 4.5 ps, cooled it to 1400 K in 9 ps and then to 100 K, and relaxed it. r²SCAN at 500 eV (PAW, Γ point, dipole correction) then relaxed it for up to 12 steps, towards 0.12 eV/Å. Atoms tagged 0 stayed where the potentials put them, and those tagged 2 moved as one body. The undoped stacks' and crystalline oxides' values were calculated beforehand in the DFT code, with the same PAW files. A threshold shift is the vacuum step of a blank, which is the same stack with a layer of HfO₂, less this stack's.", "check_against_measurements": "This method missed its check: for six elements, differences between mean shifts were 0.32 V off, where 0.25 was allowed and predicting no change gives 0.44. That supports a large change's direction, and not its size. The other quantities are unchecked. Measured with Al alone, in other stacks: +40 mV for each 10¹⁴/cm² (Suarez-Segovia et al., IEEE Electron Device Letters), and +0.12 V for 0.56 nm of its oxide (Zheng et al., IEEE Transactions on Electron Devices, 2022). No measured shift was compared for Sn.", "limits": "There is no silicon channel, gate metal or fixed charge, and the layer was put at the interface by hand. The potentials have no explicit long-range electrostatics. PET-MAD's energies favour large dipoles more than r²SCAN's do, so it probably exaggerates differences between layers. The slab's free faces can set its gap. The melt's height is fixed by an assumed volume for each oxide, which the added thickness mostly repeats.", "note": "This is one small glass. Its step scatters from glass to glass by 0.6 to 1.2 V, depending on the layer, so only the mean of many is a prediction. A state's shares are as the DFT code divides it among the atoms, and another division would give other shares.", "zero_of_the_shifts": "The blank only adds HfO₂ to HfO₂, which should shift nothing, yet its vacuum step lies 0.26 ± 0.05 V from that of the stack with no layer, for an unknown cause. So the zero of these shifts is unsure by about that much, and those from the blank were mostly more negative than the measured ones.", "threshold_shift_of_all_cells_V": {"mean": 0.034, "standard_error": 0.079, "cells": 118, "mean_from_the_stack_with_no_layer": 0.298}, "r2SCAN": {"vacuum_step_hafnia_less_silica_eV": -1.069, "slab_gap_eV": 3.696, "highest_filled_state_shares": {"Si": 0.0, "O": 0.95, "Hf": 0.04, "Al": 0.0, "Sn": 0.01}, "lowest_empty_state_shares": {"Si": 0.03, "O": 0.58, "Hf": 0.07, "Al": 0.03, "Sn": 0.3}, "threshold_shift_V": -1.073, "largest_force_left_eV_per_angstrom": 0.073, "dopants": {"Al": {"effective_coordination_number": 3.9, "oxygen_bond_angstrom": 1.787, "share_of_its_oxygens_on_Si": 0.44, "share_of_its_oxygens_on_Hf": 0.62}, "Sn": {"effective_coordination_number": 5.08, "oxygen_bond_angstrom": 2.039, "share_of_its_oxygens_on_Si": 0.28, "share_of_its_oxygens_on_Hf": 0.56}}, "Si_O_Si_bridges": 41, "oxygens_on_one_Si": 14, "O_O_bonds": 0}, "structure_from_the_learned_potentials": {"cell_angstrom": [10.5, 10.5, 29.0], "elements": "Si Si O O O Si O Si Si O O Si O O Si O O O O O O Si O O Si Si Si Si O O O Si O O O O Si O Si O O O O O Si O O O Si O O Si O Si O O Si O O O Si O Si O O O O O Si O Si O Hf O Hf O O O O O O O O O Hf Hf Hf Hf O O O O O O O Hf Hf Hf O O O O O Hf Hf O O O O Hf O Hf O O O Hf O Hf Hf O Hf O O Hf O O O O Hf Hf Hf O Hf O O O O O Hf O Hf O O O O Al O O Sn Al O Sn Sn O O Al O O O O Al O O Sn O O", "tags": "1101001110111000010010110100001001100010000000110111110001011111001110111111111111212121212221121122212222212222121221221212122121211121211112221111111111111111111111", "positions_angstrom": [[1.806, 3.333, 15.406], [5.674, 7.528, 9.549], [6.332, 1.3, 5.216], [6.057, 0.513, 11.88], [5.314, 8.679, 8.424], [4.929, 1.329, 6.07], [3.845, 1.807, 11.572], [7.903, 4.615, 10.487], [10.097, 7.535, 14.399], [9.841, 3.925, 6.944], [6.407, 5.071, 10.898], [6.67, 9.492, 11.906], [8.234, 3.486, 11.651], [1.359, 10.039, 5.463], [8.41, 9.022, 7.41], [3.289, 8.158, 5.643], [5.456, 6.79, 6.44], [0.91, 5.862, 11.829], [3.045, 9.826, 7.656], [9.927, 9.384, 6.981], [4.393, 6.545, 10.024], [8.284, 3.799, 7.405], [1.965, 1.076, 9.929], [8.99, 7.07, 15.465], [10.483, 0.13, 6.108], [10.01, 6.804, 11.45], [7.74, 1.018, 5.991], [6.879, 6.454, 7.134], [4.402, 2.863, 6.15], [0.426, 1.409, 6.978], [10.196, 8.239, 10.628], [3.821, 6.833, 6.422], [3.861, 0.31, 5.38], [4.58, 1.138, 14.011], [0.572, 2.345, 15.089], [8.003, 7.577, 6.805], [0.567, 2.962, 7.37], [3.082, 6.84, 7.901], [0.605, 1.871, 10.179], [7.867, 2.301, 6.977], [8.279, 9.181, 9.002], [9.19, 0.723, 5.237], [6.716, 6.516, 8.753], [3.444, 5.372, 5.796], [4.472, 10.071, 8.429], [1.948, 3.514, 6.795], [9.988, 0.607, 10.229], [4.098, 10.256, 10.002], [2.856, 9.693, 6.026], [9.498, 7.163, 12.922], [5.728, 3.197, 12.604], [3.341, 5.759, 9.036], [6.145, 8.35, 10.839], [7.394, 3.418, 13.046], [8.104, 3.951, 8.997], [0.556, 2.949, 8.988], [3.469, 4.04, 6.746], [3.29, 6.385, 15.463], [7.447, 10.14, 6.772], [9.012, 5.825, 10.636], [5.078, 1.606, 12.591], [2.264, 10.281, 12.183], [1.696, 4.54, 11.107], [3.201, 4.662, 11.763], [3.98, 4.497, 8.251], [5.157, 0.792, 7.604], [0.927, 3.107, 11.317], [8.24, 9.705, 11.574], [3.031, 0.521, 10.986], [7.414, 4.981, 6.709], [9.244, 9.59, 10.322], [1.952, 5.191, 9.636], [7.51, 6.714, 19.528], [2.26, 10.468, 15.262], [7.641, 0.951, 19.749], [4.214, 7.876, 18.042], [9.34, 10.43, 19.744], [6.01, 2.485, 20.18], [2.29, 4.097, 14.099], [0.299, 9.019, 14.29], [6.219, 4.508, 16.633], [9.452, 2.495, 20.1], [2.401, 9.45, 23.775], [5.897, 7.775, 20.239], [2.399, 2.766, 22.25], [2.304, 3.55, 18.354], [5.898, 8.015, 22.255], [7.559, 5.608, 15.652], [4.149, 6.612, 21.769], [7.728, 2.256, 18.148], [9.4, 9.447, 23.78], [7.648, 9.134, 21.962], [2.398, 1.39, 23.722], [9.457, 7.348, 19.941], [5.693, 5.346, 19.421], [4.151, 0.101, 23.347], [2.65, 5.982, 13.602], [9.422, 3.553, 18.298], [2.399, 6.641, 23.725], [0.649, 9.134, 21.959], [0.652, 6.613, 21.768], [1.346, 7.314, 17.69], [0.649, 3.884, 21.957], [5.899, 2.767, 22.25], [7.65, 0.1, 23.348], [2.397, 4.199, 23.776], [7.647, 6.614, 21.769], [0.389, 4.717, 18.993], [4.148, 1.363, 21.766], [7.65, 5.35, 23.348], [0.652, 1.362, 21.764], [9.399, 2.766, 22.249], [8.046, 4.878, 18.839], [5.9, 4.195, 23.779], [2.806, 5.333, 19.126], [4.149, 5.35, 23.35], [7.65, 1.362, 21.765], [2.533, 9.133, 18.375], [0.65, 5.35, 23.347], [9.4, 6.637, 23.722], [0.556, 0.932, 19.659], [4.15, 3.884, 21.961], [8.762, 3.819, 16.315], [9.399, 8.016, 22.254], [7.1, 7.59, 17.844], [4.152, 9.137, 21.958], [9.399, 1.386, 23.718], [4.93, 9.28, 15.809], [2.4, 8.017, 22.252], [4.272, 1.156, 19.628], [0.65, 0.101, 23.346], [5.9, 1.657, 16.504], [4.246, 6.647, 19.681], [1.483, 4.524, 16.566], [5.899, 9.444, 23.784], [2.386, 7.801, 20.075], [9.4, 4.197, 23.777], [2.234, 2.496, 20.076], [6.103, 3.682, 18.376], [5.909, 0.03, 19.503], [0.764, 6.551, 19.55], [5.9, 1.384, 23.717], [7.65, 3.884, 21.96], [5.896, 6.636, 23.725], [0.58, 2.196, 17.963], [1.757, 6.293, 16.302], [2.434, 10.422, 19.924], [6.371, 8.845, 13.331], [7.762, 2.022, 15.934], [5.009, 4.891, 11.916], [0.878, 10.13, 17.835], [4.916, 7.899, 14.234], [0.5, 0.682, 16.177], [4.696, 6.128, 13.135], [6.042, 6.991, 15.586], [1.941, 9.536, 13.739], [9.043, 0.561, 16.241], [7.429, 4.811, 13.856], [4.223, 2.89, 18.468], [0.888, 6.541, 14.726], [5.658, 8.073, 16.984], [2.901, 2.496, 16.299], [3.029, 8.142, 13.528], [4.182, 0.785, 15.911], [3.699, 0.221, 17.8], [7.714, 2.139, 13.943]]}, "structure_after_r2SCAN": {"cell_angstrom": [10.5, 10.5, 29.0], "elements": "Si Si O O O Si O Si Si O O Si O O Si O O O O O O Si O O Si Si Si Si O O O Si O O O O Si O Si O O O O O Si O O O Si O O Si O Si O O Si O O O Si O Si O O O O O Si O Si O Hf O Hf O O O O O O O O O Hf Hf Hf Hf O O O O O O O Hf Hf Hf O O O O O Hf Hf O O O O Hf O Hf O O O Hf O Hf Hf O Hf O O Hf O O O O Hf Hf Hf O Hf O O O O O Hf O Hf O O O O Al O O Sn Al O Sn Sn O O Al O O O O Al O O Sn O O", "tags": "1101001110111000010010110100001001100010000000110111110001011111001110111111111111212121212221121122212222212222121221221212122121211121211112221111111111111111111111", "positions_angstrom": [[2.206, 3.051, 15.374], [5.676, 7.523, 9.539], [6.332, 1.3, 5.216], [6.184, 0.4, 11.85], [5.314, 8.679, 8.424], [4.929, 1.329, 6.07], [3.965, 1.735, 11.664], [7.968, 4.553, 10.511], [10.366, 7.362, 14.467], [9.841, 3.925, 6.944], [6.454, 4.956, 10.878], [6.767, 9.372, 11.92], [8.339, 3.395, 11.63], [1.359, 10.039, 5.463], [8.41, 9.022, 7.41], [3.289, 8.158, 5.643], [5.456, 6.79, 6.44], [1.02, 5.807, 11.831], [3.045, 9.826, 7.656], [9.927, 9.384, 6.981], [4.4, 6.557, 10.011], [8.284, 3.799, 7.405], [2.03, 1.1, 10.014], [9.293, 6.868, 15.539], [10.483, 0.13, 6.108], [10.108, 6.758, 11.474], [7.74, 1.018, 5.991], [6.879, 6.454, 7.134], [4.402, 2.863, 6.15], [0.426, 1.409, 6.978], [10.253, 8.165, 10.591], [3.821, 6.833, 6.422], [3.861, 0.31, 5.38], [4.812, 0.946, 14.034], [1.02, 2.017, 15.038], [8.003, 7.577, 6.805], [0.567, 2.962, 7.37], [3.082, 6.84, 7.901], [0.635, 1.852, 10.18], [7.867, 2.301, 6.977], [8.279, 9.181, 9.002], [9.19, 0.723, 5.237], [6.716, 6.516, 8.753], [3.444, 5.372, 5.796], [4.472, 10.071, 8.429], [1.948, 3.514, 6.795], [10.049, 0.555, 10.215], [4.14, 10.265, 9.999], [2.856, 9.693, 6.026], [9.722, 7.145, 12.976], [5.902, 3.055, 12.658], [3.356, 5.766, 9.037], [6.203, 8.293, 10.829], [7.59, 3.281, 13.076], [8.104, 3.951, 8.997], [0.556, 2.949, 8.988], [3.469, 4.04, 6.746], [3.556, 6.249, 15.394], [7.447, 10.14, 6.772], [9.069, 5.768, 10.718], [5.243, 1.472, 12.619], [2.408, 10.168, 12.21], [1.752, 4.492, 11.061], [3.288, 4.552, 11.672], [3.98, 4.497, 8.251], [5.157, 0.792, 7.604], [0.947, 3.09, 11.312], [8.341, 9.583, 11.593], [3.112, 0.494, 11.034], [7.414, 4.981, 6.709], [9.3, 9.528, 10.308], [1.958, 5.19, 9.61], [7.915, 6.236, 19.508], [2.648, 10.181, 15.276], [8.05, 0.502, 19.692], [4.608, 7.483, 18.031], [9.745, 9.977, 19.681], [6.439, 2.0, 20.143], [2.648, 3.905, 14.098], [0.614, 8.834, 14.421], [6.574, 4.154, 16.66], [9.876, 2.027, 20.051], [2.825, 8.936, 23.738], [6.33, 7.327, 20.183], [2.823, 2.252, 22.212], [2.718, 3.139, 18.309], [6.322, 7.501, 22.218], [7.864, 5.38, 15.777], [4.573, 6.098, 21.732], [8.151, 1.829, 18.101], [9.824, 8.932, 23.743], [8.072, 8.62, 21.925], [2.822, 0.876, 23.685], [9.86, 6.871, 19.914], [6.097, 4.885, 19.446], [4.575, -0.413, 23.31], [2.825, 5.797, 13.526], [9.834, 3.126, 18.264], [2.823, 6.126, 23.688], [1.073, 8.619, 21.922], [1.076, 6.098, 21.731], [1.695, 6.934, 17.698], [1.073, 3.369, 21.92], [6.323, 2.253, 22.213], [8.074, -0.415, 23.311], [2.821, 3.684, 23.739], [8.072, 6.1, 21.732], [0.806, 4.26, 18.993], [4.572, 0.848, 21.729], [8.074, 4.836, 23.311], [1.076, 0.848, 21.727], [9.823, 2.252, 22.212], [8.452, 4.409, 18.866], [6.324, 3.681, 23.742], [3.215, 4.918, 19.068], [4.573, 4.836, 23.313], [8.074, 0.848, 21.728], [2.905, 8.719, 18.337], [1.074, 4.835, 23.31], [9.824, 6.123, 23.685], [0.957, 0.488, 19.611], [4.574, 3.37, 21.924], [9.141, 3.5, 16.31], [9.823, 7.502, 22.216], [7.446, 6.946, 17.71], [4.576, 8.622, 21.921], [9.823, 0.872, 23.681], [5.259, 8.95, 15.846], [2.824, 7.502, 22.215], [4.68, 0.717, 19.589], [1.074, -0.413, 23.308], [6.285, 1.321, 16.477], [4.658, 6.213, 19.644], [1.849, 4.217, 16.543], [6.323, 8.93, 23.747], [2.804, 7.342, 20.051], [9.824, 3.682, 23.74], [2.639, 2.028, 20.013], [6.515, 3.244, 18.369], [6.322, -0.416, 19.385], [1.182, 6.094, 19.537], [6.324, 0.87, 23.68], [8.074, 3.37, 21.922], [6.32, 6.121, 23.688], [0.98, 1.773, 17.884], [2.065, 5.984, 16.268], [2.819, 9.949, 19.904], [6.465, 8.705, 13.331], [8.126, 1.746, 15.868], [5.12, 4.65, 11.921], [1.258, 9.73, 17.775], [5.109, 7.613, 14.247], [0.865, 0.349, 16.139], [4.861, 5.892, 13.112], [6.326, 6.674, 15.492], [2.224, 9.341, 13.74], [9.412, 0.277, 16.071], [7.707, 4.628, 13.937], [4.634, 2.475, 18.481], [1.128, 6.302, 14.721], [6.013, 7.679, 16.951], [3.324, 2.248, 16.285], [3.257, 7.941, 13.44], [4.554, 0.473, 15.924], [4.038, -0.131, 17.782], [7.946, 1.956, 13.893]]}, "run_times": ["melt and quench of 2 cells with the learned potential PET-MAD, 64 runs (166 atoms): 2,218 to 4,771 s each on 4 vCPUs (AMD EPYC, Intel Xeon).", "r²SCAN relaxation, 128 runs (166 atoms): 93 to 1,556 s each on 16 vCPUs (AMD EPYC, Intel Xeon).", "HSE06 single point, 4 runs (166 atoms): 420 to 564 s each on 16 vCPUs (AMD EPYC)."]}